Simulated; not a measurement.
{"formula": "ZrFe4Ni", "space_group": "F-43m", "property": "magnetic moments under pressure", "method": {"name": "r²SCAN, from cells of slightly less and more volume with the shape and atoms relaxed, at 0 K", "program": "dft", "known_error": "In our tests of r²SCAN on three strongly magnetic metals, the net moment's fall with pressure was within 12% of the measured one in two of them, but three times too small in YFe₂, and in 29 crystals whose d ln m/d ln V was 1 or more, another meta-GGA found no magnetic order in half, and typically differed by a factor of two in the rest."}, "notes": ["The remaining notes are on the crystal's structure and ground state.", "r²SCAN puts the magnetic metals Cr, Fe and Co too low in energy beside many of their compounds, so one that has been made can seem unstable, most of all where that element is among its competing phases.", "r²SCAN can give a metal moments that are too large, or that the real one lacks, and can choose the wrong order."], "structure": {"cell": {"a": 6.834}, "sites": [["Zr", "4a", 0, 0, 0], ["Fe", "16e", 0.6247, 0.6247, 0.6247], ["Ni", "4c", 0.25, 0.25, 0.25]], "relaxed_in": "r²SCAN", "starting_structure": "a calculated one from the Alexandria database"}, "values": {"log_moment_slope_with_log_volume": 0.79, "hydrostatic_bulk_modulus_GPa": 162}, "ground_state": {"method": "r²SCAN", "program": "dft", "energy_above_hull_meV_per_atom": 142, "magnetic_order": "ferrimagnetic"}, "notes_on_the_results": {"notes": ["With 2% less and more volume (steps of 0.02 in ln V), and the shape and atoms relaxed, in the same magnetic order, the pressure changes by +3.39 and −3.09 GPa, which is a bulk modulus of 162 GPa.", "The integral of the spin density's size, which is 2.12 μB per atom, changes by −1.57% when squeezed and by +1.58% when stretched, so d ln m/d ln V is 0.79. The net moment changes by −0.038 and +0.042 μB per formula unit."]}, "run_times": {"this_property": ["r²SCAN relaxation in a fixed cell, 3 runs (6 atoms, 10×10×10 k-mesh, spin-polarised, 3 steps): 6 to 10 s each on 16 vCPUs, summing to 22 s."]}}